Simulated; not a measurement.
{"formula": "Sr2YSbO6", "space_group": "P2_1/c", "property": "band gap", "method": {"name": "HSE06, without phonons or spin–orbit coupling, but for the values that name the coupling", "program": "dft"}, "notes": ["The change that spin–orbit coupling makes to the gap is from HSE06 made self-consistent with it.", "Coordinates of k are in the reciprocal axes of the conventional cell."], "caution": "The crystal's structure or ground state is in some doubt; see the notes after the results.", "values": {"band_gap_eV": 5.78, "gap_type": "indirect", "valence_top_at": "zone-boundary point k = (0.5, 0.5, −0.5)", "conduction_bottom_at": "Γ", "least_direct_gap_eV": 5.85, "least_direct_gap_at": "Γ", "band_gap_with_spin_orbit_eV": 5.78, "least_direct_gap_with_spin_orbit_eV": 5.85}, "structure": {"cell": {"a": 5.814, "b": 5.865, "c": 10.07, "beta": 125.03}, "sites": [["Sr", "4e", 0.2581, 0.0331, 0.7504], ["Y", "2a", 0, 0, 0], ["Sb", "2d", 0.5, 0, 0.5], ["O", "4e", 0.1894, 0.0203, 0.2651], ["O", "4e", 0.2676, 0.7001, 0.0389], ["O", "4e", 0.3444, 0.2275, 0.0414]], "relaxed_in": "r²SCAN", "starting_structure": "a calculated one from the Materials Project"}, "ground_state": {"method": "r²SCAN", "program": "dft", "energy_above_hull_meV_per_atom": 0, "band_gap_eV": 4.79, "band_gap_with_spin_orbit_eV": 4.8, "magnetic_order": "none"}, "notes_on_the_results": {"notes": ["The remaining notes are on the crystal's structure and ground state.", "Learned potentials relaxed some other structures of this formula and put them higher, and DFT didn't calculate them, so one may still be lower."], "on_the_method": {"known_error": "In our tests on crystals other than halides to which it gave 4 to 6 eV, HSE06 missed 14 measured band gaps by 0.4 eV on average, nearly always too narrow, and 28 edges of absorption by as much, either way."}}, "run_times": {"this_property": ["HSE06 single point with band energies, 2 runs (20 atoms): 36 s (18 k-points, bands at 1 k-point) and 61 s (24 k-points, bands at 4 k-points) on 16 vCPUs (AMD EPYC).", "HSE06+SOC single point with band energies (20 atoms, 18 k-points, bands at 1 k-point): 3.1 min on 32 vCPUs (AMD EPYC).", "Together these used 2.1 vCPU-hours."]}}